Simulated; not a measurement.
{"formula": "BaPdZnAl", "space_group": "R3m", "property": "Bader charges", "method": {"name": "r²SCAN, with Bader's analysis of the density", "program": "our DFT code", "known_error": "In our tests on over 100 crystals, our DFT code's and VASP's mean charges of an element differed by 0.01 e in the median, and by about 0.3 e at most, in perchlorates, where our DFT code's match a calculation with all the electrons."}, "notes": ["A Bader charge is not an oxidation state: in a salt it's usually smaller, and in an alloy it also counts how the atoms share the space.", "Our own script averages the atoms' charges, and gives any maximum of the density on a bond between two like atoms of a non-metal or metalloid to those atoms.", "Electrons between the atoms, as in an electride, count as an atom's unless the density has a maximum there."], "values": {"mean_charges_e": {"Ba": 1.18, "Pd": -1.87, "Zn": -0.32, "Al": 1.01}, "mean_basin_volumes_Å3": {"Ba": 31.6, "Pd": 31.8, "Zn": 20.9, "Al": 15.3}}, "structure": {"cell": {"a": 4.393, "c": 17.871}, "sites": [["Ba", "3a", 0, 0, 0], ["Pd", "3a", 0, 0, 0.4921], ["Zn", "3a", 0, 0, 0.1894], ["Al", "3a", 0, 0, 0.8087]], "relaxed_in": "r²SCAN", "starting_structure": "a calculated one from the Alexandria database"}, "ground_state": {"method": "r²SCAN", "program": "our DFT code", "energy_above_hull_meV_per_atom": 52, "magnetic_order": "none"}, "run_times": {"this_property": ["Our DFT code, r²SCAN single point with Bader charges (4 atoms, 2,560 k-points): 36 s on 4 vCPUs (Intel Xeon)."]}}